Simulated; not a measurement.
{"material": "amorphous SiO₂/largely crystalline HfO₂ with an oxide layer of 50% Sm and 50% Te", "family": "dipole layers between amorphous silica and largely crystalline hafnia", "design": {"dopant": "Sm", "codopant": "Te", "share": 50}, "added_cations_1e14_per_cm2": {"Sm": 3.63, "Te": 3.63}, "method": "Learned potentials made this structure. NEP89 quenched the two films, and PET-MAD relaxed them, and then, with every mass set to 25 u, melted the middle of the stack at 5000 K, held it at 3200 K for 4.5 ps, cooled it to 1400 K in 9 ps and then to 100 K, and relaxed it. r²SCAN in our DFT code at 500 eV (PAW, Γ point, dipole correction) then relaxed it for up to 12 steps, towards 0.12 eV/Å. Atoms tagged 0 stayed where the potentials put them, and those tagged 2 moved as one body. The undoped stacks' and crystalline oxides' values were calculated beforehand in our DFT code, with the same PAW files. A threshold shift is the vacuum step of a blank, which is the same stack with a layer of HfO₂, less this stack's. The learned potential is poor for open 4f shells, so it melted Y in place of Sm, and only the DFT relaxation tells the two apart. There Sm is trivalent, with its 4f electrons held in the core, so their levels are left out of the gap.", "check_against_measurements": "This method missed its check: for six elements, differences between mean shifts were 0.32 V off, where 0.25 was allowed and predicting no change gives 0.44. That supports a large change's direction, and not its size. The other quantities are unchecked. No measured shift was compared for Sm. No measured shift was compared for Te.", "limits": "There is no silicon channel, gate metal or fixed charge, and the layer was put at the interface by hand. The potentials have no explicit long-range electrostatics. PET-MAD's energies favour large dipoles more than r²SCAN's do, so it probably exaggerates differences between layers. The slab's free faces can set its gap. The melt's height is fixed by an assumed volume for each oxide, which the added thickness mostly repeats.", "note": "This is one small glass. Its step scatters from glass to glass by 0.6 to 1.2 V, depending on the layer, so only the mean of many is a prediction. A state's shares are as our DFT code divides it among the atoms, and another division would give other shares.", "caution": "Some of these results are doubtful; see the notes after them.", "zero_of_the_shifts": "The blank only adds HfO₂ to HfO₂, which should shift nothing, yet its vacuum step lies 0.26 ± 0.05 V from that of the stack with no layer, for an unknown cause. So the zero of these shifts is unsure by about that much, and those from the blank were mostly more negative than the measured ones.", "threshold_shift_of_all_cells_V": {"mean": -0.492, "standard_error": 0.078, "cells": 128, "mean_from_the_stack_with_no_layer": -0.228}, "r2SCAN": {"vacuum_step_hafnia_less_silica_eV": -0.305, "slab_gap_eV": 3.273, "highest_filled_state_shares": {"Si": 0.0, "O": 0.72, "Hf": 0.05, "Te": 0.22, "Sm": 0.01}, "lowest_empty_state_shares": {"Si": 0.03, "O": 0.46, "Hf": 0.03, "Te": 0.45, "Sm": 0.03}, "threshold_shift_V": -1.3, "largest_force_left_eV_per_angstrom": 0.146, "dopants": {"Sm": {"effective_coordination_number": 5.33, "oxygen_bond_angstrom": 2.322, "share_of_its_oxygens_on_Si": 0.43, "share_of_its_oxygens_on_Hf": 0.52}, "Te": {"effective_coordination_number": 3.25, "oxygen_bond_angstrom": 1.914, "share_of_its_oxygens_on_Si": 0.17, "share_of_its_oxygens_on_Hf": 0.42}}, "Si_O_Si_bridges": 42, "oxygens_on_one_Si": 12, "O_O_bonds": 0}, "structure_from_the_learned_potentials": {"cell_angstrom": [10.5, 10.5, 30.0], "elements": "Si Si O O Si O O Si O Si Si Si O O O O Si Si O O O O Si O O O O O Si O Si O O O O O Si O Si O Si O O O O O O O O O Si O Si Si Si Si O Si O O O O O Si Si O O O O O O Si O Hf O Hf O O O O O O O O O Hf O Hf Hf O O O O O O Hf Hf O Hf Hf O O O O O O Hf Hf O Hf Hf Hf O O Hf O Hf O O Hf O Hf O O Hf Hf O Hf O O O O O O Hf O O O O Hf O Hf O O O Te O Sm O O O Te Sm O O Sm O O O Te O O O O Te Sm", "tags": "0110000100011010001011010101101001010110101110000001011100011110110101012221211111212112122112121111211222211121222122222222121122211122112211111111111111111111111111", "positions_angstrom": [[4.136, 7.156, 6.434], [7.253, 10.128, 12.338], [7.817, 2.856, 11.343], [8.192, 3.64, 8.753], [0.783, 10.255, 6.086], [3.46, 0.611, 9.118], [5.888, 6.121, 8.653], [4.799, 6.228, 11.843], [10.328, 5.417, 8.031], [1.398, 2.364, 6.58], [1.23, 7.497, 6.005], [7.549, 6.107, 12.819], [8.232, 9.612, 11.092], [1.045, 3.868, 6.156], [2.792, 2.752, 10.37], [9.166, 0.664, 8.951], [3.33, 0.616, 7.511], [4.938, 7.411, 9.05], [6.288, 5.497, 11.983], [4.761, 0.127, 6.972], [8.29, 0.428, 13.353], [7.961, 9.034, 15.688], [5.347, 4.935, 7.631], [3.24, 0.455, 11.829], [4.253, 4.158, 8.54], [8.163, 7.181, 11.79], [7.31, 9.97, 7.187], [1.244, 6.682, 10.084], [9.02, 8.185, 10.887], [4.71, 5.647, 6.315], [8.774, 3.582, 10.23], [0.608, 2.029, 7.961], [0.932, 1.259, 5.451], [1.093, 0.695, 10.309], [3.703, 7.352, 7.993], [3.918, 4.992, 11.168], [5.804, 9.42, 7.256], [5.403, 2.883, 10.377], [10.072, 4.769, 12.378], [8.168, 1.87, 6.806], [0.043, 1.415, 9.292], [9.794, 10.191, 6.683], [0.114, 0.754, 14.269], [6.304, 0.765, 11.661], [6.353, 9.07, 13.102], [0.265, 6.257, 5.562], [1.03, 7.616, 7.635], [5.348, 8.243, 6.188], [2.071, 10.156, 7.105], [5.714, 8.797, 8.759], [7.937, 3.423, 7.179], [10.046, 2.564, 10.287], [8.584, 0.428, 7.43], [2.755, 1.106, 10.49], [4.054, 3.759, 10.12], [1.13, 7.276, 11.627], [6.418, 3.913, 7.002], [10.377, 4.962, 6.469], [2.784, 7.264, 5.578], [4.701, 7.372, 10.638], [10.44, 8.417, 11.621], [9.455, 4.9, 10.822], [0.098, 3.321, 12.774], [0.256, 6.779, 8.8], [6.269, 2.37, 11.61], [8.708, 5.033, 13.222], [2.973, 2.084, 6.881], [9.406, 7.609, 9.388], [0.846, 8.879, 5.235], [0.635, 5.979, 12.522], [8.918, 4.305, 6.224], [6.38, 1.756, 16.797], [3.529, 0.317, 24.701], [10.149, 7.314, 23.237], [6.015, 2.065, 22.937], [8.826, 5.388, 20.557], [6.013, 5.564, 22.944], [4.638, 0.139, 21.145], [4.944, 2.051, 19.465], [10.01, 3.838, 21.195], [4.592, 5.406, 18.872], [7.085, 6.528, 14.287], [0.764, 9.063, 22.945], [2.227, 6.032, 18.57], [0.761, 5.565, 22.95], [8.937, 0.166, 15.396], [0.093, 0.264, 16.662], [2.236, 2.065, 24.329], [5.88, 0.146, 19.563], [8.777, 3.813, 24.706], [8.738, 2.07, 22.742], [2.742, 7.653, 16.072], [2.209, 0.48, 20.325], [3.491, 2.072, 22.745], [7.038, 5.851, 19.621], [10.148, 3.814, 23.234], [3.336, 2.132, 20.686], [4.637, 7.275, 20.885], [6.319, 8.092, 15.199], [9.145, 2.094, 20.565], [6.014, 9.064, 22.942], [10.0, 5.532, 19.016], [10.255, 1.909, 18.991], [3.489, 9.062, 22.748], [3.527, 3.814, 24.704], [8.735, 5.564, 22.749], [2.235, 5.563, 24.334], [3.123, 9.0, 20.537], [5.495, 1.974, 15.41], [0.776, 0.239, 18.78], [2.235, 9.063, 24.332], [8.769, 9.23, 20.572], [8.778, 0.317, 24.696], [8.776, 7.314, 24.707], [7.484, 9.063, 24.33], [9.454, 7.332, 21.052], [10.152, 0.315, 23.229], [6.336, 3.813, 24.755], [3.486, 5.564, 22.747], [7.486, 2.065, 24.326], [3.526, 7.314, 24.702], [4.902, 0.315, 23.231], [6.338, 0.316, 24.755], [1.086, 3.813, 24.761], [3.174, 5.544, 20.515], [7.484, 5.563, 24.332], [7.906, 1.534, 16.289], [5.951, 3.898, 19.428], [1.089, 0.315, 24.755], [1.086, 7.316, 24.765], [6.336, 7.315, 24.758], [6.319, 3.196, 17.542], [2.38, 0.888, 17.473], [9.81, 9.376, 18.934], [4.898, 3.814, 23.23], [8.738, 9.06, 22.747], [6.996, 8.753, 19.676], [2.046, 8.968, 18.725], [0.764, 2.066, 22.942], [4.899, 7.312, 23.231], [4.754, 3.972, 21.121], [5.738, 7.284, 19.112], [10.042, 0.278, 21.152], [2.311, 3.747, 20.358], [7.638, 0.647, 20.288], [1.085, 6.976, 15.377], [2.07, 7.267, 20.854], [10.124, 1.335, 12.323], [2.332, 8.015, 12.282], [4.507, 4.534, 15.174], [7.694, 3.51, 20.244], [6.037, 3.671, 14.682], [3.617, 5.732, 16.805], [5.486, 7.31, 17.013], [4.813, 9.313, 15.142], [3.884, 9.217, 13.122], [4.542, 9.094, 19.016], [2.508, 10.334, 15.015], [1.679, 5.256, 15.705], [1.513, 1.251, 15.695], [5.791, 0.44, 17.523], [5.595, 2.96, 12.964], [0.096, 7.331, 16.948], [4.522, 6.985, 13.211], [0.655, 7.124, 18.896], [3.637, 9.561, 16.941]]}, "structure_after_r2SCAN": {"cell_angstrom": [10.5, 10.5, 30.0], "elements": "Si Si O O Si O O Si O Si Si Si O O O O Si Si O O O O Si O O O O O Si O Si O O O O O Si O Si O Si O O O O O O O O O Si O Si Si Si Si O Si O O O O O Si Si O O O O O O Si O Hf O Hf O O O O O O O O O Hf O Hf Hf O O O O O O Hf Hf O Hf Hf O O O O O O Hf Hf O Hf Hf Hf O O Hf O Hf O O Hf O Hf O O Hf Hf O Hf O O O O O O Hf O O O O Hf O Hf O O O Te O Sm O O O Te Sm O O Sm O O O Te O O O O Te Sm", "tags": "0110000100011010001011010101101001010110101110000001011100011110110101012221211111212112122112121111211222211121222122222222121122211122112211111111111111111111111111", "positions_angstrom": [[4.136, 7.156, 6.434], [7.471, 10.111, 12.384], [7.722, 2.977, 11.287], [8.192, 3.64, 8.753], [0.783, 10.255, 6.086], [3.46, 0.611, 9.118], [5.888, 6.121, 8.653], [4.82, 6.19, 11.806], [10.328, 5.417, 8.031], [1.398, 2.364, 6.58], [1.23, 7.497, 6.005], [7.591, 6.066, 12.777], [8.146, 9.539, 10.987], [1.045, 3.868, 6.156], [2.701, 2.783, 10.27], [9.166, 0.664, 8.951], [3.33, 0.616, 7.511], [4.938, 7.411, 9.05], [6.341, 5.546, 11.868], [4.761, 0.127, 6.972], [8.688, 0.264, 13.287], [8.256, 8.899, 15.641], [5.347, 4.935, 7.631], [2.971, 0.607, 11.889], [4.253, 4.158, 8.54], [8.303, 7.156, 11.836], [7.31, 9.97, 7.187], [1.265, 6.728, 10.072], [9.028, 8.184, 10.846], [4.71, 5.647, 6.315], [8.783, 3.574, 10.237], [0.608, 2.029, 7.961], [0.932, 1.259, 5.451], [1.111, 0.639, 10.165], [3.703, 7.352, 7.993], [3.948, 4.952, 11.139], [5.804, 9.42, 7.256], [5.274, 2.704, 10.424], [10.133, 4.795, 12.334], [8.168, 1.87, 6.806], [0.016, 1.423, 9.284], [9.794, 10.191, 6.683], [0.37, 0.972, 14.508], [6.432, 0.774, 11.856], [6.582, 9.052, 13.184], [0.265, 6.257, 5.562], [1.03, 7.616, 7.635], [5.348, 8.243, 6.188], [2.071, 10.156, 7.105], [5.714, 8.797, 8.759], [7.937, 3.423, 7.179], [10.014, 2.502, 10.344], [8.584, 0.428, 7.43], [2.703, 1.145, 10.43], [4.034, 3.718, 10.104], [1.136, 7.364, 11.601], [6.418, 3.913, 7.002], [10.377, 4.962, 6.469], [2.784, 7.264, 5.578], [4.679, 7.37, 10.631], [10.465, 8.522, 11.514], [9.532, 4.882, 10.772], [0.293, 3.41, 12.725], [0.256, 6.779, 8.8], [6.27, 2.36, 11.635], [8.738, 4.97, 13.163], [2.973, 2.084, 6.881], [9.396, 7.576, 9.357], [0.846, 8.879, 5.235], [0.594, 6.092, 12.498], [8.918, 4.305, 6.224], [6.638, 1.533, 16.74], [3.725, 0.075, 24.642], [10.345, 7.073, 23.179], [6.211, 1.824, 22.879], [8.986, 5.145, 20.513], [6.209, 5.323, 22.886], [4.86, -0.068, 21.1], [5.14, 1.816, 19.389], [10.177, 3.606, 21.133], [4.762, 5.212, 18.803], [7.068, 6.429, 14.246], [0.96, 8.822, 22.887], [2.345, 5.755, 18.485], [0.957, 5.324, 22.892], [9.267, 0.032, 15.428], [0.392, 0.019, 16.743], [2.432, 1.824, 24.271], [6.084, -0.085, 19.525], [8.973, 3.572, 24.648], [8.934, 1.829, 22.683], [2.761, 7.662, 15.955], [2.392, 0.204, 20.457], [3.687, 1.83, 22.687], [7.21, 5.613, 19.574], [10.344, 3.573, 23.176], [3.534, 1.877, 20.622], [4.846, 7.03, 20.855], [6.545, 8.049, 15.222], [9.29, 1.872, 20.515], [6.21, 8.822, 22.884], [10.127, 5.291, 18.926], [10.372, 1.677, 18.929], [3.685, 8.821, 22.69], [3.723, 3.573, 24.645], [8.931, 5.322, 22.691], [2.431, 5.322, 24.276], [3.307, 8.738, 20.527], [5.868, 1.727, 15.281], [0.905, -0.013, 18.962], [2.431, 8.822, 24.274], [8.932, 8.973, 20.525], [8.974, 0.076, 24.638], [8.972, 7.073, 24.649], [7.68, 8.822, 24.272], [9.65, 7.079, 20.987], [10.348, 0.074, 23.17], [6.532, 3.572, 24.697], [3.682, 5.322, 22.689], [7.682, 1.824, 24.268], [3.722, 7.072, 24.644], [5.098, 0.074, 23.173], [6.534, 0.075, 24.697], [1.282, 3.572, 24.703], [3.365, 5.298, 20.473], [7.68, 5.322, 24.274], [8.197, 1.33, 16.34], [6.116, 3.69, 19.344], [1.285, 0.074, 24.697], [1.282, 7.075, 24.707], [6.532, 7.074, 24.7], [6.5, 2.986, 17.448], [2.541, 0.861, 17.772], [9.946, 9.102, 18.888], [5.094, 3.573, 23.172], [8.934, 8.819, 22.689], [7.18, 8.52, 19.627], [2.201, 8.778, 18.741], [0.96, 1.825, 22.884], [5.095, 7.071, 23.173], [4.955, 3.734, 21.049], [5.924, 7.059, 19.076], [10.266, 0.032, 21.049], [2.505, 3.504, 20.339], [7.819, 0.39, 20.301], [1.155, 6.93, 15.26], [2.279, 7.001, 20.806], [10.733, 1.282, 12.417], [2.315, 8.106, 12.31], [4.629, 4.192, 15.23], [7.859, 3.273, 20.149], [6.217, 3.514, 14.705], [3.771, 5.661, 16.667], [5.697, 7.17, 16.974], [4.952, 9.146, 15.145], [4.044, 9.239, 13.117], [4.734, 8.869, 19.016], [2.832, 10.707, 15.159], [1.838, 5.238, 15.406], [1.677, 1.363, 16.051], [6.032, 0.226, 17.467], [5.627, 3.02, 12.969], [0.206, 7.015, 16.887], [4.501, 6.918, 13.172], [0.779, 6.827, 18.796], [3.752, 9.498, 16.99]]}, "notes_on_the_results": {"known_limit": "Where our DFT code holds a lanthanide's 4f shell in the core, it uses pslibrary's PAW files with an added f projector. That projector was set by agreement with VASP, so a repeat in VASP isn't wholly independent. "}, "run_times": ["melt and quench of 2 cells with the learned potential PET-MAD, 64 runs (166 atoms): 2,149 to 7,914 s each on 4 vCPUs (AMD EPYC, Intel Xeon).", "r²SCAN relaxation in our DFT code, 128 runs (166 atoms): 129 to 959 s each on 16 vCPUs (AMD EPYC, Intel Xeon).", "HSE06 single point in our DFT code, 4 runs (166 atoms): 522 to 1,186 s each on 16 vCPUs (AMD EPYC, Intel Xeon)."]}